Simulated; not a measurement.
{"title": "HCl splitting its H–Cl bond, from starts over Al and O, on bare amorphous Al₂O₃", "sort": "an etchant's dissociation", "process": "chemical etching, by neutral molecules or atoms in a vacuum, with no ions, light or solvent", "equation": "the surface + HCl(g) → Cl (on 1 Al) + H (on 1 O)", "notation": "A star marks an atom that is bound to the rest of the solid, a dot a dangling bond, and (g) one molecule or atom in the gas.", "surface": "bare amorphous Al₂O₃.", "molecules": ["HCl, hydrogen chloride"], "series": [{"series": "A molecule parts over two of the surface's atoms (the proton's relay: none; the surface: bare amorphous Al₂O₃; the atoms to which its halves are drawn: Al and O)", "what_changes": "the etchant", "here": "HCl"}, {"series": "A molecule parts over two of the surface's atoms (the etchant: HCl; the proton's relay: none; the atoms to which its halves are drawn: a cation and O)", "what_changes": "the surface and its site", "here": "bare amorphous Al₂O₃; Al and O"}, {"series": "A molecule parts over two of the surface's atoms (the etchant: HCl; the proton's relay: none; the surface: bare amorphous Al₂O₃; the atoms to which its halves are drawn: Al and O; the earlier steps' gas: HCl)", "what_changes": "the number of earlier steps on that atom", "here": "0"}], "method": {"slab": "The slab was cut from a glass that the learned potential PET-MAD-S 1.6 quenched from the melt, and that r²SCAN+rVV10 relaxed to zero stress. Its lower part is held, and carries three split water molecules. That potential placed the water, and annealed the slab, and r²SCAN+rVV10 then chose among several forms. For this record DFT relaxed all but the 52 held atoms of the slab's 99 (Al₃₆H₆O₅₇), in a periodic cell of 10.36 by 10.70 Å at 90° (1.11 nm²) that is 27.5 Å high. The cell's sides and the held atoms' places were set beforehand, with our DFT code, another plane-wave PAW code.", "dft": "Plane-wave PAW DFT in VASP 6.6.1, with a cutoff of 500 eV, the Γ point alone, Gaussian smearing of 0.01 eV and a dipole correction. Each gas is one molecule in a box, at the same cutoff. The PAW datasets are VASP's Al, Cl_h, H_GW and O_GW_new, whose projectors are applied in real space on slabs. Structures were converged on r²SCAN+rVV10's own forces, to 0.03 eV/Å unless a doubt says otherwise, by our optimiser, in which a learned potential only chooses the next point. Each energy is then a single point from a fresh start, with its total moment held at a whole number. Where a closed shell on a slab had orbitals that polarise easily, or a narrow gap, a start with opposed moments was tried too, and a triplet if that won, if the gap was narrow or, in r²SCAN+rVV10, if one atom had filled and empty levels close together. A molecule with a small gap was tried at other total moments. Other methods began from r²SCAN+rVV10's moments, and on a slab kept an open shell's total. The lowest state is given, and that search can miss a lower one. The values in HSE06-D3(BJ), rev-vdW-DF2 and RPBE are such single points on r²SCAN+rVV10's structures, and not those methods' own minima or saddles. RPBE has no dispersion term, so can put a state that dispersion binds, as it does a large adsorbed molecule, far too high. Short launches in RPBE start each run, seed its spins, and print the charges of r²SCAN+rVV10's orbitals, which they then hold still. Their energies and forces, of which VASP can warn, aren't used. HSE06's exact exchange is on VASP's coarser grid (PRECFOCK = Fast), which by an estimate puts about 1% of such cases off by 0.02 to 0.05 eV, or over 10% of a small value.", "search": "Paths were searched with the potential PET-MAD (PET-MAD-S 1.6, learned from r²SCAN without spin), with D3(BJ) added. From 16 choices of reacting atoms it relaxed 140 poses with the bonds half made, tried to climb from 21 of them to saddles, and drove the bonds from 10 other starts, and found 12 paths, repeats included. The choices were of these sorts: over two bonded atoms; over two atoms that aren't bonded. One of the lowest paths was then tried in DFT. A lower path, or another reaction altogether, may exist. Any barrier between the gas and the path's start wasn't searched for in DFT. Beside those counts, a second search from 40 new starts, with another learned potential, offered DFT two further paths.", "zero_point_terms": "They are harmonic, from the vibrations of 7 atoms at and around the reacting bonds, with all the others held. DFT's are from central differences of 0.03 Å, which soften the turning of an X–H, so that a free H₂'s or HF's reads up to about 200i cm⁻¹. "}, "known_errors": ["This sort of step hasn't been checked against measurements. Where 17 saddles from the same search were set against experiments, mostly for small molecules on silicon and metals, r²SCAN+rVV10's energy from the gas was off by 0.38 eV on average (70% of their mean size), and too low in 16. These checks, and any counts of repeated searches, are from calculations in our DFT code, another code. The quickest 26 of 28 steps that were searched afresh in both codes had the same sort of outcome, though in one a search found only a part of the path. Their r²SCAN+rVV10 barriers and other energies differed by a mean 0.018 eV (under 2%), and by at most 0.05 eV but for two reaction energies (0.13 and 0.28 eV), whose searches probably found different products. The other 2 weren't compared.", "In a random 44 steps with a whole barrier, a harder search from another seed moved that by a mean 0.04 eV (3%), and lowered no highest saddle by over 0.05 eV, but in two it found only a barrier 0.3 or 0.5 eV (5 or 48%) higher. Of eight with a partial or stray path, it lowered one by 1.05 eV (75% of those barriers' mean). Of 11 with no barrier, it gave a saddle in one. ", "Energies are electronic ones, extrapolated to no smearing, with no zero-point, thermal or entropy terms and no spin–orbit coupling. They hold for this slab and coverage, and the slab's size wasn't varied for this case."], "doubts": ["This is one patch of 1.1 nm² of one glass, whose sites differ from each other and from other patches'."], "reacting_bonds": {"mechanism_searched": "The molecule's Cl is drawn towards Al, but may end elsewhere. Its H is drawn towards O, but may end elsewhere.", "site_and_mechanism": "over two bonded atoms", "bonds_to_break": ["Cl100–H101"], "pairs_that_the_search_drew_together": ["Al88–Cl100", "O71–H101"]}, "outcome": "No barrier was found along this path. DFT followed it downhill to the reacted state. It starts 0.20 eV below the reactants apart, with the gas's nearest atom 2.5 Å from one of the surface's. The gas can also stay whole, as the adsorbed complex, and the barrier from that is unknown.", "values": [{"quantity": "barrier from the path's start to its end", "definition": "No saddle was found, in r²SCAN+rVV10. The other methods didn't test that.", "eV": {"r²SCAN+rVV10": 0.0}}, {"quantity": "adsorption energy", "definition": "The energy of the adsorbed complex less that of the reactants apart. It's negative where the gas binds, before it reacts. Only places near the reacting sites were searched.", "eV": {"r²SCAN+rVV10": -0.6, "HSE06-D3(BJ)": -0.6, "rev-vdW-DF2": -0.55, "RPBE": 0.02}, "agreement": "The slab's 3 methods with dispersion agree on the sign, and span 0.05 eV, or 8% of r²SCAN+rVV10's value.", "zero_point_term_to_add_eV": {"r²SCAN+rVV10": 0.06}}, {"quantity": "reaction energy", "definition": "The energy of the path's end less that of the reactants apart. It's negative where the step releases energy. The product is the minimum in which this path ends, and may not be the lowest.", "eV": {"r²SCAN+rVV10": -2.4, "HSE06-D3(BJ)": -2.39, "rev-vdW-DF2": -2.2, "RPBE": -1.88}, "agreement": "The slab's 3 methods with dispersion agree on the sign, and span 0.20 eV, or 8% of r²SCAN+rVV10's value. RPBE, without dispersion, has the same sign as r²SCAN+rVV10.", "zero_point_term_to_add_eV": {"r²SCAN+rVV10": 0.14}}], "notes": ["A separate search over sites and conformers found no product of this equation alone that lies more than 0.05 eV below this path's."], "states": {"about": "All of these are r²SCAN+rVV10's, unless a key names another method. An atom's number is its place in the cell, and a bonded neighbour is any atom within about 1.3 times the sum of the covalent radii, which at a saddle can be a mere contact. Energies count from the surface before the step, with any arriving gas far away. Stiff vibrations are the harmonic ones above 1300 cm⁻¹, of the atoms around the reacting bonds alone. A slab's gap and edges are those of the whole thin slab at its k-points, surface states and underside included, so they aren't the material's own. Where a molecule has no bound empty level, its LUMO is a state of its box. The dipole is the whole cell's, and is positive where its positive end is on top. Bader's charges are from VASP's smooth valence density, in basins that critic2 found, and in tests lay up to 0.23 e from those of our DFT code (about 6% of Si's, and 10% of H's). ", "in_order": [{"state": "the surface before the step", "is": "a minimum", "bonded_neighbours_Å": {"O71": "Al88 1.67, Al89 1.77", "Al88": "O71 1.67, O82 1.68, O61 1.76"}, "bader_charges_e": {"O71": -1.61, "Al88": 2.44}, "gap_eV": {"r²SCAN+rVV10": 4.3, "HSE06-D3(BJ)": 5.36}, "band_edges_from_the_vacuum_eV": {"r²SCAN+rVV10": {"highest_filled": -7.2, "lowest_empty": -2.9}, "HSE06-D3(BJ)": {"highest_filled": -8.05, "lowest_empty": -2.69}}, "dipole_e_Å": -0.66}, {"state": "the arriving gas", "is": "a molecule of HCl", "lengths_Å": {"Cl100–H101": 1.28}, "stiff_vibrations_per_cm": [2979], "bonded_neighbours_Å": {"Cl100": "H101 1.28", "H101": "Cl100 1.28"}, "bader_charges_e": {"Cl100": -0.3, "H101": 0.3}, "homo_lumo_gap_eV": {"r²SCAN+rVV10": 7.79, "HSE06-D3(BJ)": 8.3}}, {"state": "the adsorbed complex", "is": "a minimum off the path, the lowest that was found with the gas whole, which may lie at another site", "energy_eV": -0.6, "lengths_Å": {"Cl100–H101": 1.31, "Cl100–Al63": 2.76, "H101–O82": 2.14}, "stiff_vibrations_per_cm": [2624], "bonded_neighbours_Å": {"Al63": "O79 1.77, O66 1.80, O52 1.81, O48 1.85, Cl100 2.76", "O82": "Al88 1.69, Al73 1.75", "Cl100": "H101 1.31, Al63 2.76", "H101": "Cl100 1.31"}, "bader_charges_e": {"Al63": 2.5, "O82": -1.62, "Cl100": -0.4, "H101": 0.4, "sum over the atoms from the gas": 0.0}, "gap_eV": {"r²SCAN+rVV10": 4.39, "HSE06-D3(BJ)": 5.45}, "dipole_e_Å": -0.61, "other_bonds_since_the_reactants": "Al63–Cl100 formed"}, {"state": "the path's start", "is": "no minimum, but the point from which DFT's free relaxation began, as the potential's search placed it", "energy_eV": -0.2, "lengths_Å": {"Cl100–H101": 1.29, "Al88–Cl100": 4.27, "O71–H101": 2.51}}, {"state": "the path's end", "is": "a minimum", "energy_eV": -2.4, "lengths_Å": {"Cl100–H101": 3.42, "Al88–Cl100": 2.11, "O71–H101": 0.96}, "stiff_vibrations_per_cm": [3810], "bonded_neighbours_Å": {"O71": "H101 0.96, Al88 1.82, Al89 1.90", "Al88": "O82 1.71, O61 1.79, O71 1.82, Cl100 2.11", "Cl100": "Al88 2.11", "H101": "O71 0.96"}, "bader_charges_e": {"O71": -1.47, "Al88": 2.46, "Cl100": -0.82, "H101": 0.64, "sum over the atoms from the gas": -0.18}, "gap_eV": {"r²SCAN+rVV10": 4.39, "HSE06-D3(BJ)": 5.39}, "dipole_e_Å": -0.75}]}, "structures": {"about": "Positions in Å of the reacting groups and the atoms that hold them, with the vacuum along +z. The minima and saddles are r²SCAN+rVV10's. The slab is periodic in its plane, so two bonded atoms may be printed a cell apart.", "the path's start": "O61 11.07 5.59 14.80; O71 8.77 6.78 16.15; O82 11.54 8.16 15.52; Al88 10.35 6.98 15.62; Al89 7.72 5.73 15.15; Cl100 9.42 7.40 19.76; H101 8.87 7.21 18.62", "the path's end": "O61 11.07 5.55 14.84; O71 8.80 6.79 16.07; O82 11.39 8.16 15.28; Al88 10.62 6.82 16.02; Al89 7.67 5.66 15.05; Cl100 11.31 6.38 17.97; H101 8.38 7.48 16.60"}, "run_times": ["search for the step's paths with the learned potential PET-MAD and D3(BJ) (101 atoms): 2,352 s on 16 vCPUs (AMD EPYC).", "starts for a second search with the learned potential PET-MAD and D3(BJ) (101 atoms): 370 s on 8 vCPUs (AMD EPYC).", "searches for saddles and their ends with a learned potential, and not DFT (101 atoms): 30 s on one shared H100.", "single points on a second search's paths with the learned potential PET-MAD and D3(BJ) (101 atoms): 144 s on 4 vCPUs (AMD EPYC).", "r²SCAN+rVV10 relaxation in VASP, with the learned potential PET-MAD choosing the steps, 6 runs (99 to 101 atoms): 178 to 942 s each on 32 vCPUs (AMD EPYC, Intel Xeon).", "r²SCAN+rVV10 single point in VASP, after a rough start in RPBE, 8 runs (99 to 101 atoms): 160 to 276 s each on 32 vCPUs (AMD EPYC, Intel Xeon).", "r²SCAN+rVV10 relaxation of a molecule in VASP, with the learned potential PET-MAD choosing the steps (2 atoms): 57 s on 8 vCPUs (AMD EPYC).", "r²SCAN+rVV10 single point of a molecule in VASP, after a rough start in RPBE (2 atoms): 91 s on 8 vCPUs (AMD EPYC).", "r²SCAN+rVV10 search for saddles and their ends in VASP, with the learned potential PET-MAD choosing the steps (101 atoms): 1,190 s on 32 vCPUs (AMD EPYC).", "search for the lowest product with the learned potential PET-MAD and D3(BJ) (101 atoms): 493 s on 16 vCPUs (AMD EPYC).", "rev-vdW-DF2 single point of a molecule in VASP, after a rough start in RPBE (2 atoms): 48 s on 8 vCPUs (AMD EPYC).", "RPBE single point of a molecule in VASP, after a rough start in RPBE (2 atoms): 26 s on 8 vCPUs (AMD EPYC).", "HSE06-D3(BJ) single point of a molecule in VASP, after a rough start in RPBE (2 atoms): 37 s on 8 vCPUs (AMD EPYC).", "rev-vdW-DF2 single point in VASP, after a rough start in RPBE, 3 runs (99 to 101 atoms): 136 to 227 s each on 16 vCPUs (AMD EPYC).", "RPBE single point in VASP, after a rough start in RPBE, 3 runs (99 to 101 atoms): 97 to 147 s each on 16 vCPUs (AMD EPYC).", "HSE06-D3(BJ) single point in VASP, after a rough start in RPBE, 3 runs (99 to 101 atoms): 249 to 425 s each on 32 vCPUs (AMD EPYC, Intel Xeon).", "r²SCAN+rVV10 force constants by finite differences in VASP, 3 runs (99 to 101 atoms): 1,477 to 2,942 s each on 32 vCPUs (AMD EPYC).", "r²SCAN+rVV10 force constants by finite differences in VASP (2 atoms): 359 s on 8 vCPUs (AMD EPYC)."]}